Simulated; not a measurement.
{"property": "formation energy and charge levels of a defect in a 2D semiconductor or insulator", "host": "monolayer WSe₂ (2H)", "formula": "WSe2", "defect": "the atoms of O₂ on a site of Se", "symbol": "O₂_Se", "series": ["Groups on a site of Se, in monolayer WSe₂, with what is put in changing", "Monolayers with O₂ on the site of an anion, with the host changing", "O₂_Se in monolayer WSe₂, with the biaxial strain changing"], "method": "Plane-wave PAW DFT in our DFT code, on a free-standing monolayer that repeats only in its plane, with no symmetry and no vibrations. r²SCAN+rVV10 made 83 rough relaxations in a cell of 48 sites at one k-point, from different sites, remade bonds, random moves and net spins, and from the lowest neutral shapes among 120 relaxations in the learned potential PET-MAD and in another. r²SCAN+rVV10 relaxed the lowest few at each charge in the main cell of 108 sites at Γ, and HSE06, which has no dispersion here, relaxed the lowest few of those, and each charge's shape at the next. r²SCAN+rVV10 also tried HSE06's lowest. rev-vdW-DF2 relaxed only r²SCAN+rVV10's lowest, or failing that HSE06's. Each of these three functionals has its own lattice, which is held. Forces were brought under 0.025 eV/Å. The charges from −2 to +2 were tried. The screened hybrid is a single point on HSE06's structure. It is r²SCAN with a share of exact exchange that follows the sheet's calculated screening, from 6% at short range to 100% at long range. Spin–orbit coupling is only in the values that name it, which are single points with any moment along the normal. Each listed charge's lowest state in the main cell was tested by our DFT code's search for lower electronic states. A charged cell is corrected to a lone defect by our own form of the dielectric-slab correction (after Komsa and others, Phys. Rev. X 4, 031044), with r²SCAN+rVV10's static polarisabilities and the far atoms' potentials.", "lab_check_and_known_error": "This kind missed its lab check for levels, sites and ionisation energies, and passed it for the type of doping. The levels were measured by tunnelling in Mo and W dichalcogenides on substrates, while these sheets are free, and are themselves uncertain by 0.1 to 0.35 eV. With spin–orbit shifts added, HSE06's one-electron levels missed 21 measured depths by 0.30 eV on average (14% of the gap, against a mark of 10%), mostly by being shallower, and ordered 87% of clearly different pairs rightly. Its charge transition levels missed 12 by 0.29 eV (15%), the screened hybrid's by 0.27 (14%), and both ordered only 55% rightly. HSE06 had the measured type of doping in 24 of 26 cases, and the site, shape or spin in 10 of 14, some of them measured on thicker crystals, and two hosts' ionisation energies missed by 3% on average. Before doubtful measurements were set aside those were 25 of 29, 10 of 15 and, for three hosts, 6%. No formation energy was checked against a measurement. In r²SCAN+rVV10, and mostly in Mo and W dichalcogenides, a cell about twice as large moved formation energies and levels by 0.02 eV on average (under 1% of the mean energy or gap), though a shallow carrier's can move by 0.2. In that functional VASP repeated 49 formation energies to 0.02 eV on average (0.7% of their mean size), and 99 levels to under 0.01 eV (0.3% of the gap). In 59 cases from across this kind, a search with three times the starts found an HSE06 state that was over 0.1 eV lower (4% of a typical gap) at 10 of 195 charges, by up to 0.85 eV, though at none in a Mo or W dichalcogenide.", "definitions": "A defect counts as named while its guests stay near their sites and no other atom leaves its own by most of a bond. Other defects of the same atoms, such as swaps, weren't searched in full. Charge transition levels are thermodynamic, between the lowest shapes and spins found at each charge, and include the weakly screened energy of charging a sheet in vacuum. Of the band gaps, only the screened hybrid's and G₀W₀'s have that energy too, so a level just beyond another method's edge (a negative depth) can be inside a free sheet's gap. The screened hybrid's depths can be a few tenths of an eV too large, as its gap is mostly wider than G₀W₀'s and lacks spin–orbit coupling. A substrate or a dielectric would narrow the gap, and make donors and acceptors shallower. A carrier spreads over the cell if its mean weight on the outer half of the atoms is over 60% of that on all. A charge that is only such a carrier isn't counted, and a method that doesn't hold a charge has no value for its levels. A defect that is positive at mid-gap acts as a donor, and one that is negative as an acceptor, while a neutral one may still be a deep trap. There two charges are given where a level lies within 0.1 eV, and a neutral defect's spread carrier counts as given up. The screening length is 2π times the in-plane polarisability. One-electron levels are Kohn–Sham eigenvalues above that method's valence band, aligned by the far atoms with no charge correction. They're among the ten bands on either side of the last filled one, less those that spread over the cell. Without spin or spin–orbit coupling each holds two electrons. HSE06's solid reservoirs have r²SCAN+rVV10's cells, which are scaled to its own minimum unless they hold layers, chains or molecules. In a limit that is rich in one of the host's elements, the monolayer sets the other's, and no further compound is considered. A method in which the monolayer is unstable against its elements has no such limits. Heights count from the bent sheet, and nearest atoms are in Å from the defect's middle, with z along the normal. Moments are Hirshfeld's. A small v is a vacancy.", "notes": ["At the charge +2, r²SCAN+rVV10 didn't hold a further hole at the defect.", "At the charge +1, r²SCAN+rVV10 didn't hold a further hole at the defect.", "In HSE06 the level to the charge -2 lies well inside the conduction band, and isn't listed.", "In the screened hybrid the charge -1 is stable over less than 0.15 eV, which is within the method's error."], "host_values": {"lattice_constants_Å": {"HSE06": [3.287], "r²SCAN+rVV10": [3.299], "rev-vdW-DF2": [3.304]}, "bonds_in_HSE06_Å": {"W–Se": [2.52]}, "band_gap_eV": {"HSE06": 2.08, "screened hybrid": 2.58, "r²SCAN+rVV10": 1.7, "rev-vdW-DF2": 1.6, "r²SCAN+rVV10 with spin–orbit coupling": 1.41, "G₀W₀ from r²SCAN, on HSE06's structure": 2.35}, "valence_band_from_the_vacuum_eV": {"HSE06": -5.47, "screened hybrid": -5.77, "r²SCAN+rVV10": -5.34, "rev-vdW-DF2": -5.31, "r²SCAN+rVV10 with spin–orbit coupling": -5.09}, "static_screening_length_in_r²SCAN+rVV10_Å": 44.1, "formation_energy_eV_per_formula_unit": {"HSE06": -1.94, "r²SCAN+rVV10": -1.62, "rev-vdW-DF2": -1.48}}, "formation_energy_when_neutral_eV": {"from O₂ gas and solid Se (P3_121)": {"HSE06": -1.26, "r²SCAN+rVV10": -2.18, "rev-vdW-DF2": -2.34}, "on the two limits": "They are lower bounds, since a guest's own compounds with the host's elements may form first, which can raise them by several eV.", "W-rich, with O from O₂ gas": {"HSE06": -2.23, "r²SCAN+rVV10": -2.99, "rev-vdW-DF2": -3.08}, "Se-rich, with O from O₂ gas": {"HSE06": -1.26, "r²SCAN+rVV10": -2.18, "rev-vdW-DF2": -2.34}}, "charge_with_the_Fermi_level_at_mid_gap": {"HSE06": "0", "screened hybrid": "0", "r²SCAN+rVV10": "0", "rev-vdW-DF2": "0"}, "charges_stable_within_the_gap": {"HSE06": [0], "screened hybrid": [0, -1]}, "charge_transition_levels": [{"transition": "(0/-1)", "from_the_vacuum_eV": {"HSE06": -3.24, "screened hybrid": -3.3, "r²SCAN+rVV10": -3.39, "rev-vdW-DF2": -3.47, "r²SCAN+rVV10 with spin–orbit coupling": -3.4}, "above_the_valence_band_eV": {"HSE06": 2.23, "screened hybrid": 2.46, "r²SCAN+rVV10": 1.95, "rev-vdW-DF2": 1.85, "r²SCAN+rVV10 with spin–orbit coupling": 1.68}, "below_the_conduction_band_eV": {"HSE06": -0.16, "screened hybrid": 0.11, "r²SCAN+rVV10": -0.25, "rev-vdW-DF2": -0.25, "r²SCAN+rVV10 with spin–orbit coupling": -0.27}}], "agreement_of_the_methods": "HSE06, r²SCAN+rVV10 and rev-vdW-DF2 agree on the sign of the formation energy from the elements, and span 1.08 eV, or 46% of the largest. HSE06, screened hybrid, r²SCAN+rVV10 and rev-vdW-DF2 agree on its charge at mid-gap. From the vacuum, the 4 functionals' (0/-1) levels span 0.23 eV, or 11% of HSE06's gap.", "states": [{"charge": 0, "method": "HSE06", "net_spin_μB": 0, "structure": "One O lies 0.69 Å inwards and 0.18 Å sideways from a site of Se, with 3 W at 1.99 and 2.16 (×2) Å. One O lies in the sheet's middle plane, in a hollow, with 3 W at 1.95 (×2) and 1.99 Å.", "Bader_charges_e": ["O -1.14", "O -1.20"], "one_electron_levels_in_the_gap_eV": {"HSE06": ["2.04: empty, 72% on W, 26% on Se"], "r²SCAN+rVV10 with spin–orbit coupling": ["1.38 (×2): empty"]}, "nearest_atoms": ["O -0.89 0.52 0.90", "O 0.89 -0.52 -0.04", "W -0.84 -1.41 -0.09", "W 0.80 1.43 -0.09", "W 2.61 -1.51 -0.03", "W -2.37 1.37 -0.13", "Se 0.86 -2.49 1.65", "Se 2.59 0.50 1.65", "Se 0.88 -2.54 -1.71", "Se 2.64 0.51 -1.71", "Se -0.83 0.48 -1.93", "Se -2.36 3.21 1.59", "Se -3.97 0.44 1.59", "Se 0.85 3.23 1.64", "Se -2.37 -2.36 1.64", "W -4.01 -1.47 -0.06", "W -0.74 4.21 -0.06", "W 0.89 -4.38 -0.01", "W 4.24 1.42 -0.01"]}, {"charge": -1, "method": "HSE06", "net_spin_μB": 1, "structure": "One O lies 0.72 Å inwards and 0.17 Å sideways from a site of Se, with 3 W at 1.99 and 2.16 (×2) Å. One O lies in the sheet's middle plane, in a hollow, with 3 W at 1.96 (×2) and 1.99 Å.", "largest_moments_μB": ["W 0.38", "W 0.15", "W 0.15", "W -0.05", "W -0.05"], "Bader_charges_e": ["O -1.16", "O -1.19"], "one_electron_levels_in_the_gap_eV": {"HSE06": ["1.72: up, filled, 69% on W, 27% on Se"], "r²SCAN+rVV10 with spin–orbit coupling": ["1.33: filled"]}, "charge_correction_eV": 0.75, "nearest_atoms": ["O -0.89 0.52 0.87", "O 0.89 -0.52 -0.04", "W -0.84 -1.42 -0.09", "W 0.81 1.44 -0.09", "W 2.61 -1.51 -0.02", "W -2.38 1.38 -0.12", "Se 0.85 -2.49 1.66", "Se 2.58 0.51 1.66", "Se 0.87 -2.53 -1.71", "Se 2.63 0.51 -1.71", "Se -0.83 0.48 -1.94", "Se -3.98 0.44 1.59", "Se -2.37 3.23 1.59", "Se 0.85 3.25 1.64", "Se -2.39 -2.36 1.64", "W -0.73 4.22 -0.06", "W -4.02 -1.48 -0.06", "W 0.87 -4.38 -0.01", "W 4.23 1.43 -0.01"]}], "lowest_neutral_shapes_of_the_search": [{"method": "r²SCAN+rVV10, roughly, in the small cell", "above_the_lowest_eV": 0.0, "net_spin_μB": 0, "structure": "One O lies 0.67 Å inwards and 0.18 Å sideways from a site of Se, with 3 W at 2.00 and 2.17 (×2) Å. One O lies in the sheet's middle plane, in a hollow, with 3 W at 1.95 (×2) and 1.99 Å."}, {"method": "r²SCAN+rVV10, roughly, in the small cell", "above_the_lowest_eV": 0.93, "net_spin_μB": 0, "structure": "One O lies 0.67 Å inwards from a site of Se, with 3 W at 2.06 Å. One O lies 1.51 Å beyond the sheet's outer plane of atoms, in line with a site of Se along the normal, with 1 Se at 1.65 Å."}, {"method": "r²SCAN+rVV10, roughly, in the small cell", "above_the_lowest_eV": 0.95, "net_spin_μB": 0, "structure": "One O lies 0.67 Å inwards and 0.18 Å sideways from a site of Se, with 3 W at 2.03 (×2) and 2.07 Å. One O lies 0.24 Å beyond the sheet's outer plane of atoms, with 1 Se at 1.75 Å and 1 W at 2.04 Å. Of the host's atoms, these have drawn apart: Se–W from 2.53 to 3.17 Å."}, {"method": "r²SCAN+rVV10, roughly, in the small cell", "above_the_lowest_eV": 2.42, "net_spin_μB": 0, "structure": "One O lies 0.43 Å inwards and 0.62 Å sideways from a site of Se, with 1 O at 1.45 Å and 2 W at 2.09 Å. From it, that site's other neighbours are 1 W at 2.88 Å. One O lies 0.77 Å sideways from a site of Se, with 1 O at 1.45 Å and 1 W at 2.03 Å."}], "run_times": ["r²SCAN+rVV10 single point in our DFT code (48 atoms): 18 s on 4 vCPUs (AMD EPYC).", "r²SCAN+rVV10 rough relaxations of the search, up to eight in turn, in our DFT code, 15 runs (49 atoms): 160 to 1,545 s each on 4 vCPUs (AMD EPYC, Intel Xeon).", "relaxations with a learned potential, and not DFT (49 atoms): 11 s on one shared H100.", "relaxations with the learned potential PET-MAD, and not DFT (49 atoms): 82 s on 16 vCPUs (AMD EPYC).", "r²SCAN+rVV10 single point in our DFT code, 5 runs (108 to 109 atoms): 47 to 157 s each on 16 vCPUs (AMD EPYC, Intel Xeon).", "r²SCAN+rVV10 relaxation in our DFT code, 8 runs (109 atoms): 58 to 541 s each on 16 vCPUs (AMD EPYC, Intel Xeon).", "HSE06 single point in our DFT code (108 atoms): 17 s on one H200.", "HSE06 relaxation in our DFT code (109 atoms): 16 s on one H200.", "HSE06 relaxation in our DFT code (109 atoms): 25 s on one H100.", "HSE06 relaxation in our DFT code, 2 runs (109 atoms): 1,083 to 1,466 s each on 16 vCPUs (Intel Xeon).", "HSE06 search for a lower electronic state in our DFT code, 2 runs (109 atoms): 57 to 60 s each on one H200.", "r²SCAN+rVV10 search for a lower electronic state in our DFT code, 3 runs (109 atoms): 359 to 1,075 s each on 16 vCPUs (AMD EPYC, Intel Xeon).", "screened hybrid single point in our DFT code (108 atoms): 36 s on one H200.", "screened hybrid single point with a search for a lower electronic state in our DFT code (109 atoms): 59 s on one H100.", "rev-vdW-DF2 single point in our DFT code (108 atoms): 42 s on 16 vCPUs (AMD EPYC).", "rev-vdW-DF2 relaxation with a search for a lower electronic state in our DFT code, 3 runs (109 atoms): 67 to 264 s each on 16 vCPUs (AMD EPYC).", "r²SCAN+rVV10 spin–orbit single point in our DFT code (108 atoms): 15 s on one H200.", "r²SCAN+rVV10 spin–orbit single point with a search for a lower electronic state in our DFT code (109 atoms): 25 s on one H200.", "screened hybrid single point with a search for a lower electronic state in our DFT code (109 atoms): 152 s on one H200.", "r²SCAN+rVV10 spin–orbit single point with a search for a lower electronic state in our DFT code (109 atoms): 51 s on one H100.", "HSE06 search for a lower electronic state in our DFT code, in which at least one calculation stopped for want of memory (109 atoms): 2,962 s on 16 vCPUs (AMD EPYC).", "HSE06 search for a lower electronic state in our DFT code (109 atoms): 19,902 s on 60 vCPUs (Intel Xeon).", "screened hybrid single point with a search for a lower electronic state in our DFT code (109 atoms): 4,516 s on 32 vCPUs (Intel Xeon).", "r²SCAN+rVV10 spin–orbit single point with a search for a lower electronic state in our DFT code (109 atoms): 1,737 s on 32 vCPUs (Intel Xeon)."]}